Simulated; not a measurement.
{"step": "O–H → H on another O, sought towards the channel's middle, in a cell of charge +1", "site": "one of the stack's own O atoms", "place": "0.5 Å into the amorphous Al₂O₃ from interface 1, ZnO(11-20) under amorphous Al₂O₃", "stack": "amorphous Al₂O₃ on ZnO(11-20)", "series": ["a proton's hop in amorphous Al₂O₃, towards the channel's middle, in a stack of amorphous Al₂O₃ on ZnO(11-20), by its depth at interface 1, ZnO(11-20) under amorphous Al₂O₃"], "model": "The clean cell has 253 atoms and is 11.2 × 10.4 Å in the plane. It repeats 13 Å of ZnO and 12 Å of amorphous Al₂O₃, with no vacuum. The periodic stack has 13 Å of ZnO(11-20), at its own lattice, and 12 Å of amorphous Al₂O₃, with two abrupt interfaces and no hydrogen. The glass was melted and quenched between the crystal's faces, with springs to keep the crystal whole, on the learned potential NEP89, and then annealed on the learned potential PET-MAD, while a restraint kept the layers from polarising along the normal. This one was chosen from 8 that r²SCAN relaxed, by their energies, gaps, built-in fields and odd coordinations. r²SCAN aged it by keeping whichever of 210 local disturbances lowered it without ordering the glass further, and relaxed its atoms and its period. One that lowered it by 0.3 eV, at rough settings, wasn't kept. It is one model of many possible local structures. The disorder of so small a cell leaves a built-in field of about 0.7 V/nm in the film, in HSE06, which shifts its levels with depth.", "method": "Plane-wave PAW DFT in our DFT code, with waves that fade out about a cutoff of 510 eV and end at 561, the one k-point (¼, ¼, ¼) and 0.01 eV of Gaussian smearing. A model of springs sketched routes for this step, with its possible partners and the sides from which they meet. A learned potential followed those, and proposed 2 routes. The meta-GGA r²SCAN took a single point at each one's top, and relaxed the ends of each, with all atoms free in a fixed lattice. It ran a climbing-image nudged elastic band of five inner images on 1 of them. The screened hybrid HSE06 then relaxed that route's ends and band again. The values in the double range-separated hybrid HISS are single points on HSE06's structures. A charge's periodic images are removed by this study's own solution of Komsa and Pasquarello's model for layered dielectrics. A band edge is the bulk's in the same functional, lined up by the potential in its layer. Every functional's start, top and end were solved with a search for lower electronic states. This is one step at one site of one model, and another mechanism can be lower. The energies have no vibrations, tunnelling or temperature.", "known_errors": "Against 10 measured activation energies of H₂'s reaction with dangling bonds and of the H's loss, with zero-point terms, HSE06 was 0.35 eV off on average (16% of their size). That missed our marks, but beat predicting no change between like cases. The others' mean misses were: HISS 0.36 eV (17%), r²SCAN 0.39 eV (18%). At the Si and Ge of a channel, its barriers counted from H₂ in the gas were on average 0.33 eV too low (21%), and its energies to free an H atom 0.48 eV too high (18%). Some of the measured barriers count from H₂ dissolved in the oxide, which could move that first error by 0.1 eV (6%) either way. Those are all in Si, SiGe, SiC or SiO₂, and no other material's, passivant's or step's energy was checked. In 162 cases drawn at random, a wider search from another seed found a top over 0.1 eV lower in r²SCAN for 11, by up to 1.05 eV (65% of its barrier). In 124 cases, VASP's r²SCAN barrier on the same structures differed by 0.01 eV on average (0.9%).", "notes": ["The two paths differ in whether Zn58–O222 changes, so some of the functionals' spread may come from that."], "conventions": "The reaction energy is the end's less the start's. Each is this route's own local minimum, with the reactants or the products side by side, and their lowest form can lie well under it. Atoms keep their numbers in the clean stack, but for added ones and the site's own H, which follow those, and z runs across the layers. Each near atom is given in one periodic image, so a bond may cross the cell's edge. An IAO charge is an atom's charge in our DFT code's intrinsic atomic orbitals. This thin cell's gap is wider than the bulk's, so it can hold a carrier on atoms that it would leave in a thick layer.", "bonds_in_HSE06": {"broken": ["Zn58–O105", "O188–H254"], "formed": ["Zn58–O222", "O105–H254"]}, "barrier_eV": {"HSE06": 0.42, "HISS": 0.46, "r²SCAN": 0.42}, "reverse_barrier_eV": {"HSE06": 0.09, "HISS": 0.15, "r²SCAN": 0.06}, "reaction_energy_eV": {"HSE06": 0.33, "HISS": 0.32, "r²SCAN": 0.36}, "agreement_of_the_functionals": {"spread_of_the_barrier": "0.04 eV, or 10% of HSE06's barrier", "all_give_the_reaction_energy_one_sign": true}, "paths": {"HSE06": {"distance_along_it_angstrom": [0.0, 0.33, 0.7, 1.04, 1.31, 1.61, 1.85], "uncorrected_energy_eV": [0.0, 0.02, 0.17, 0.43, 0.36, 0.34, 0.33], "lengths_angstrom": {"Zn58–O105": [1.95, 1.96, 2.05, 2.13, 2.26, 2.52, 2.72], "Zn58–O222": [2.95, 2.94, 2.81, 2.71, 2.61, 2.42, 2.29], "O105–H254": [2.02, 1.84, 1.53, 1.17, 1.02, 1.0, 0.99], "O188–H254": [0.97, 0.97, 1.01, 1.26, 1.51, 1.58, 1.64]}}, "r²SCAN": {"distance_along_it_angstrom": [0.0, 0.37, 0.68, 1.06, 1.31, 1.57, 1.84], "uncorrected_energy_eV": [0.0, 0.03, 0.15, 0.42, 0.38, 0.37, 0.36], "lengths_angstrom": {"Zn58–O105": [1.95, 1.96, 2.04, 2.13, 2.25, 2.48, 2.7], "O105–H254": [2.03, 1.82, 1.56, 1.16, 1.03, 1.01, 1.0], "O188–H254": [0.97, 0.98, 1.01, 1.28, 1.51, 1.57, 1.64]}}}, "hydrogen's_vibrations_in_r²SCAN": {"moving_atoms_with_all_others_held": ["H254"], "harmonic_modes_per_cm": {"start": [720, 1016, 3513], "top": ["348i", 1305, 1490], "end": [1007, 1029, 2957]}, "zero_point_energy_to_add_eV": {"barrier": {"H": -0.152, "D": -0.108}, "reverse_barrier": {"H": -0.136, "D": -0.096}, "reaction_energy": {"H": -0.016, "D": -0.011}}}, "rates": {"about": "Estimates as (kT/h) exp(−barrier/kT), with any zero-point term above, and with no entropy or tunnelling. They are for atoms that already lie as at that end, so the supply of a reactant isn't in them. A barrier under 0.15 eV has none, nor has a path with no top between its ends, or an end that is held or that lies over a dip. The isotope ratio is from the harmonic partition functions of the modes above. An error of 0.1 eV is a factor of 18 at 125 °C, and of 6 at 400 °C.", "forward at 125 °C": {"log10_per_second": {"HSE06": 9.5, "HISS": 9.0, "r²SCAN": 9.5}, "spread_in_decades": 0.5, "rate_over_that_with_D_for_every_moving_H": 4.1}, "forward at 400 °C": {"log10_per_second": {"HSE06": 11.1, "HISS": 10.8, "r²SCAN": 11.1}, "spread_in_decades": 0.3, "rate_over_that_with_D_for_every_moving_H": 2.5}}, "electrons_in_HSE06": {"gap of ZnO, eV": 2.52, "start": {"iao_charges": {"H254": 0.34, "O105": -1.41, "O188": -0.81}}, "top": {"iao_charges": {"H254": 0.32, "O105": -1.25, "O188": -0.93}}, "end": {"iao_charges": {"H254": 0.32, "O105": -1.16, "O188": -0.99}}}, "ends_in_HSE06": {"start": [{"atom": "H254", "bonds_angstrom": {"O188": 0.966}}, {"atom": "O105", "bonds_angstrom": {"Zn58": 1.95, "Zn52": 2.003, "Zn44": 2.027, "Zn54": 2.04}, "bond_angles_degrees": [104.5, 105.9, 108.2, 111.6, 112.5, 113.4]}, {"atom": "O188", "bonds_angstrom": {"H254": 0.966, "Al133": 1.866, "Al135": 1.952, "Zn58": 2.217}, "bond_angles_degrees": [83.0, 97.6, 101.3, 106.6, 118.8, 132.4]}], "end": [{"atom": "H254", "bonds_angstrom": {"O105": 0.989}}, {"atom": "O105", "bonds_angstrom": {"H254": 0.989, "Zn52": 2.029, "Zn44": 2.085, "Zn54": 2.102}, "bond_angles_degrees": [82.2, 92.1, 108.6, 110.9, 118.9, 143.7]}, {"atom": "O188", "bonds_angstrom": {"Al133": 1.796, "Al135": 1.859, "Zn58": 1.963}, "bond_angles_degrees": [105.7, 117.3, 127.9]}]}, "near_atoms_in_HSE06_angstrom": {"start": {"H254": [-0.33, -0.38, 0.49], "O105": [0.35, 0.41, -1.24], "O188": [-0.03, -0.12, 1.37], "Zn58": [1.41, 1.12, 0.24], "Zn54": [0.37, -1.63, -1.31], "Zn52": [-1.52, 1.13, -1.29], "Al133": [-1.41, 1.02, 1.9], "O203": [-2.45, 0.44, 0.53], "O227": [1.32, -2.26, 0.36], "Al135": [0.52, -1.89, 1.99], "Zn62": [-2.45, -1.58, 0.3], "O98": [-1.54, -2.11, -1.37], "O114": [-1.16, -2.47, 1.43], "O194": [-1.14, 2.67, 1.44], "Zn44": [1.26, 1.11, -2.91], "O222": [0.65, 1.61, 3.05], "O184": [2.13, -1.07, 2.65], "O96": [-2.46, 0.51, -2.88], "O93": [1.28, -2.13, -2.93], "O214": [-1.72, 0.66, 3.6], "Al136": [1.95, 0.46, 3.48], "O94": [3.13, 0.5, -2.84]}, "top, those over 0.1 Å from the start": {"H254": [0.0, 0.0, 0.0], "O105": [0.27, 0.35, -1.08], "O188": [0.01, -0.1, 1.26], "Zn58": [1.48, 1.16, 0.47], "Zn54": [0.35, -1.75, -1.29], "Al133": [-1.34, 0.97, 1.83], "Al135": [0.49, -1.81, 1.91]}, "end, those over 0.1 Å from the start": {"H254": [0.14, 0.18, -0.34], "O105": [0.16, 0.31, -1.32], "O188": [0.03, -0.08, 1.28], "Zn58": [1.51, 1.16, 0.89], "Zn54": [0.32, -1.79, -1.29], "Zn52": [-1.68, 1.15, -1.33], "Al133": [-1.35, 0.96, 1.79], "Al135": [0.49, -1.77, 1.9], "O222": [0.85, 1.67, 3.02], "O214": [-1.62, 0.7, 3.54], "Al136": [2.08, 0.45, 3.57]}}, "run_times": ["r²SCAN relaxation in our DFT code (253 atoms): 73 s on 16 vCPUs (AMD EPYC).", "r²SCAN single point with a search for lower states in our DFT code, 4 runs (253 to 254 atoms): 106 to 293 s each on 16 vCPUs (AMD EPYC, AMD EPYC 9755, Intel Xeon).", "sketches of the reaction's routes from a model of springs: 2 s on 2 vCPUs (AMD EPYC).", "searches for saddles and their ends with a learned potential, and not DFT (254 atoms): 10 s on one shared H100.", "r²SCAN single point in our DFT code, 2 runs (254 atoms): 42 to 49 s each on 16 vCPUs (AMD EPYC).", "r²SCAN relaxation of a reaction's end in our DFT code, 4 runs (254 atoms): 57 to 120 s each on 16 vCPUs (AMD EPYC 9R45, Intel Xeon 6975P-C).", "r²SCAN elastic band in our DFT code (254 atoms): 823 s on 16 vCPUs (Intel Xeon 6975P-C).", "HSE06 relaxation in our DFT code (253 atoms): 286 s on 16 vCPUs (AMD EPYC).", "HSE06 single point with a search for lower states in our DFT code (253 atoms): 45 s on one H200.", "HSE06 relaxation of a reaction's end in our DFT code, 2 runs (254 atoms): 314 to 562 s each on 16 vCPUs (Intel Xeon).", "HSE06 elastic band in our DFT code (254 atoms): 3,629 s on 32 vCPUs (AMD EPYC 9755).", "HSE06 single point with a search for lower states in our DFT code, 3 runs (254 atoms): 1,351 to 1,534 s each on 32 vCPUs (AMD EPYC 9755, Intel Xeon).", "HISS single point with a search for lower states in our DFT code, 3 runs (254 atoms): 722 to 1,514 s each on 32 vCPUs (AMD EPYC 9755, Intel Xeon).", "HISS single point with a search for lower states in our DFT code (253 atoms): 56 s on one H200.", "r²SCAN displacements of hydrogen in our DFT code, 3 runs (254 atoms): 205 to 328 s each on 16 vCPUs (AMD EPYC, Intel Xeon, Intel Xeon 6975P-C)."]}